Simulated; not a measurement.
{"series": "on several surfaces: SiMeCl₃ binds at X–H and loses Cl as HCl", "what_changes": "the surface", "about": "These values are gathered from the members' own records, and the series may have further members that aren't given here. A pair of members is compared in the methods that have both. The methods disagree on it if two put it in opposite orders, each by more than any stated margin, and it's otherwise too close to tell if one is within that margin. Signs are counted likewise. A percentage is null where the mean size is within the margin. Agreement between methods doesn't show that they're right.", "quantities": [{"quantity": "the barrier from the lowest earlier minimum on the surface to the saddle, in eV", "methods_and_checks": [{"for": ["Si(100)-(2×1), with one H on each dimer atom"], "about": "Plane-wave PAW DFT on slabs in VASP 6.6.1, with no zero-point terms. A learned potential proposed the structures, r²SCAN+rVV10 converged them, and any other method is a single point on those. This sort of step hasn't been checked against measurements. Where 17 of our saddles' energies from the gas were set against experiments, mostly for small molecules on silicon and metals, r²SCAN+rVV10 was off by 0.38 eV on average (70% of their mean size), and too low in 16. On the same structures the error was 0.30 eV (55%) in rev-vdW-DF2, 0.28 eV (51%) in RPBE. These checks, and any counts of repeated searches, are from calculations in our DFT code, another code. On our DFT code's structures for 81 cases, VASP's barriers and energies differed from that code's by a mean 0.016 eV in r²SCAN+rVV10 (1.4% of their mean size), by 0.009 eV or less in HSE06-D3(BJ) and RPBE (under 1%), and by 0.031 eV in rev-vdW-DF2 (3%). In the 38 quickest of 64 cases that were repeated whole, r²SCAN+rVV10's values differed by a median 0.013 eV (1%). But three of those searches ended with another path or site, and had values up to fourfold, or 1.5 eV, apart. RPBE has no dispersion term, so can put a state that dispersion binds, as it does a large adsorbed molecule, far too high. The methods' agreement is therefore also counted without it. A value “on a cluster” is a hybrid's on the slab, corrected to the named method on a cluster that is cut from it, and so isn't independent of that hybrid's."}, {"for": ["amorphous SiO₂ with 4.1 OH per nm²", "α-cristobalite SiO₂(101) with 4.9 single silanols per nm²", "β-Si₃N₄(0001) with 6.0 NH₂ and 6.0 NH per nm²"], "about": "Plane-wave PAW DFT on slabs in VASP 6.6.1, with no zero-point terms. A learned potential proposed the structures, r²SCAN+rVV10 converged them, and any other method is a single point on those. This sort of step missed our check against measurements. Against 4 measured apparent activation energies, of silanes with silica's OH and of water with Al–CH₃, with zero-point terms added, r²SCAN+rVV10 was off by 0.27 eV on average (31% of their mean size), and too low in 2. On the same structures the error was 0.26 eV (30%) in HSE06-D3(BJ), 0.28 eV (33%) in rev-vdW-DF2, 0.48 eV (56%) in RPBE. Of 5 differences over 0.3 eV between those cases, r²SCAN+rVV10 had the right sign in 3, and was off by 0.45 eV (55%) on average. One reference was measured in supercritical CO₂, and one is our slope through two measured rates. No barrier of a metal precursor, or on a nitride, was checked. As a rough test of energies, one molecule's ligand exchanges in r²SCAN+rVV10 released this share of a whole cycle's measured heat, which includes the film's condensation: 72% for Al₂O₃. These checks, and any counts of repeated searches, are from calculations in our DFT code, another code. On our DFT code's structures for 81 cases, VASP's barriers and energies differed from that code's by a mean 0.016 eV in r²SCAN+rVV10 (1.4% of their mean size), by 0.009 eV or less in HSE06-D3(BJ) and RPBE (under 1%), and by 0.031 eV in rev-vdW-DF2 (3%). In the 38 quickest of 64 cases that were repeated whole, r²SCAN+rVV10's values differed by a median 0.013 eV (1%). But three of those searches ended with another path or site, and had values up to fourfold, or 1.5 eV, apart. RPBE has no dispersion term, so can put a state that dispersion binds, as it does a large adsorbed molecule, far too high. The methods' agreement is therefore also counted without it. A value “on a cluster” is a hybrid's on the slab, corrected to the named method on a cluster that is cut from it, and so isn't independent of that hybrid's."}, {"for": ["hydroxylated monoclinic HfO₂(-111), with 2.3 terminal OH and 2.3 bridging OH per nm²", "hydroxylated α-Al₂O₃(0001), with 15.3 bridging OH per nm²"], "about": "Plane-wave PAW DFT on slabs in VASP 6.6.1, with no zero-point terms. A learned potential proposed the structures, r²SCAN+rVV10 converged them, and any other method is a single point on those. This sort of step missed our check against measurements. Against 4 measured apparent activation energies, of silanes with silica's OH and of water with Al–CH₃, with zero-point terms added, r²SCAN+rVV10 was off by 0.27 eV on average (31% of their mean size), and too low in 2. On the same structures the error was 0.26 eV (30%) in HSE06-D3(BJ), 0.28 eV (33%) in rev-vdW-DF2, 0.48 eV (56%) in RPBE. Of 5 differences over 0.3 eV between those cases, r²SCAN+rVV10 had the right sign in 3, and was off by 0.45 eV (55%) on average. One reference was measured in supercritical CO₂, and one is our slope through two measured rates. No barrier of a metal precursor, or on a nitride, was checked. As a rough test of energies, one molecule's ligand exchanges in r²SCAN+rVV10 released this share of a whole cycle's measured heat, which includes the film's condensation: 72% for Al₂O₃. These checks, and any counts of repeated searches, are from calculations in our DFT code, another code. On our DFT code's structures for 81 cases, VASP's barriers and energies differed from that code's by a mean 0.016 eV in r²SCAN+rVV10 (1.4% of their mean size), by 0.009 eV or less in HSE06-D3(BJ) and RPBE (under 1%), and by 0.031 eV in rev-vdW-DF2 (3%). In the 38 quickest of 64 cases that were repeated whole, r²SCAN+rVV10's values differed by a median 0.013 eV (1%). But three of those searches ended with another path or site, and had values up to fourfold, or 1.5 eV, apart. RPBE has no dispersion term, so can put a state that dispersion binds, as it does a large adsorbed molecule, far too high. The methods' agreement is therefore also counted without it."}], "members": [{"member": "Si(100)-(2×1), with one H on each dimer atom", "r²SCAN+rVV10": 1.94, "CCSD(T) on a cluster": 2.21, "HSE06-D3(BJ)": 1.91, "rev-vdW-DF2": 1.74, "RPBE": 2.34, "ωB97M-V on a cluster": 2.17}, {"member": "amorphous SiO₂ with 4.1 OH per nm²", "note": "It lies at whichever site of one amorphous patch its own search chose, so a difference from another member can be that of their sites.", "r²SCAN+rVV10": 1.17, "CCSD(T) on a cluster": 1.38, "HSE06-D3(BJ)": 1.35, "rev-vdW-DF2": 1.19, "RPBE": 1.21, "ωB97M-V on a cluster": 1.32}, {"member": "hydroxylated monoclinic HfO₂(-111), with 2.3 terminal OH and 2.3 bridging OH per nm²", "note": "Its value was withheld."}, {"member": "hydroxylated α-Al₂O₃(0001), with 15.3 bridging OH per nm²", "r²SCAN+rVV10": 1.05, "HSE06-D3(BJ)": 1.0, "rev-vdW-DF2": 1.0, "RPBE": 1.5}, {"member": "α-cristobalite SiO₂(101) with 4.9 single silanols per nm²", "r²SCAN+rVV10": 0.83, "CCSD(T) on a cluster": 0.93, "HSE06-D3(BJ)": 0.87, "rev-vdW-DF2": 0.81, "RPBE": 1.15, "ωB97M-V on a cluster": 0.84}, {"member": "β-Si₃N₄(0001) with 6.0 NH₂ and 6.0 NH per nm²", "note": "Its own record lists a doubt.", "r²SCAN+rVV10": 0.42, "HSE06-D3(BJ)": 0.42, "rev-vdW-DF2": 0.43, "RPBE": 1.12, "ωB97M-V on a cluster": 0.42}], "agreement": {"margin": 0.03, "all methods but CCSD(T) on a cluster and RPBE and ωB97M-V on a cluster": {"on_each_member's_sign": {"agree": 5, "disagree": 0}, "on_each_pair's_order": {"agree": 10, "disagree": 0}}, "all methods": {"on_each_member's_sign": {"agree": 5, "disagree": 0}, "on_each_pair's_order": {"agree": 8, "disagree": 1, "too_close_to_tell": 1}}, "HSE06-D3(BJ) against r²SCAN+rVV10": {"on_each_member's_sign": {"agree": 5, "disagree": 0}, "on_each_pair's_order": {"agree": 10, "disagree": 0}, "mean_difference": 0.028, "mean_absolute_difference_as_percent_of_the_mean_size": 5.5, "mean_absolute_difference_in_changes_between_members_as_percent_of_their_mean_size": 15.7}, "rev-vdW-DF2 against r²SCAN+rVV10": {"on_each_member's_sign": {"agree": 5, "disagree": 0}, "on_each_pair's_order": {"agree": 10, "disagree": 0}, "mean_difference": -0.048, "mean_absolute_difference_as_percent_of_the_mean_size": 5.5, "mean_absolute_difference_in_changes_between_members_as_percent_of_their_mean_size": 14.8}, "RPBE against r²SCAN+rVV10": {"on_each_member's_sign": {"agree": 5, "disagree": 0}, "on_each_pair's_order": {"agree": 8, "disagree": 1, "too_close_to_tell": 1}, "mean_difference": 0.382, "mean_absolute_difference_as_percent_of_the_mean_size": 35.3, "mean_absolute_difference_in_changes_between_members_as_percent_of_their_mean_size": 42.9}, "ωB97M-V on a cluster against r²SCAN+rVV10": {"on_each_member's_sign": {"agree": 4, "disagree": 0}, "on_each_pair's_order": {"agree": 6, "disagree": 0}, "mean_difference": 0.0975, "mean_absolute_difference_as_percent_of_the_mean_size": 8.9, "mean_absolute_difference_in_changes_between_members_as_percent_of_their_mean_size": 16.9}, "CCSD(T) on a cluster against r²SCAN+rVV10": {"on_each_member's_sign": {"agree": 3, "disagree": 0}, "on_each_pair's_order": {"agree": 3, "disagree": 0}, "mean_difference": 0.193, "mean_absolute_difference_as_percent_of_the_mean_size": 14.7, "mean_absolute_difference_in_changes_between_members_as_percent_of_their_mean_size": 15.3}}}, {"quantity": "the largest rise on the whole way from the reactants to the products, any desorption included, in eV", "methods_and_checks": [{"for": ["Si(100)-(2×1), with one H on each dimer atom"], "about": "Plane-wave PAW DFT on slabs in VASP 6.6.1, with no zero-point terms. A learned potential proposed the structures, r²SCAN+rVV10 converged them, and any other method is a single point on those. This sort of step hasn't been checked against measurements. Where 17 of our saddles' energies from the gas were set against experiments, mostly for small molecules on silicon and metals, r²SCAN+rVV10 was off by 0.38 eV on average (70% of their mean size), and too low in 16. On the same structures the error was 0.30 eV (55%) in rev-vdW-DF2, 0.28 eV (51%) in RPBE. These checks, and any counts of repeated searches, are from calculations in our DFT code, another code. On our DFT code's structures for 81 cases, VASP's barriers and energies differed from that code's by a mean 0.016 eV in r²SCAN+rVV10 (1.4% of their mean size), by 0.009 eV or less in HSE06-D3(BJ) and RPBE (under 1%), and by 0.031 eV in rev-vdW-DF2 (3%). In the 38 quickest of 64 cases that were repeated whole, r²SCAN+rVV10's values differed by a median 0.013 eV (1%). But three of those searches ended with another path or site, and had values up to fourfold, or 1.5 eV, apart. RPBE has no dispersion term, so can put a state that dispersion binds, as it does a large adsorbed molecule, far too high. The methods' agreement is therefore also counted without it. A value “on a cluster” is a hybrid's on the slab, corrected to the named method on a cluster that is cut from it, and so isn't independent of that hybrid's."}, {"for": ["amorphous SiO₂ with 4.1 OH per nm²", "α-cristobalite SiO₂(101) with 4.9 single silanols per nm²", "β-Si₃N₄(0001) with 6.0 NH₂ and 6.0 NH per nm²"], "about": "Plane-wave PAW DFT on slabs in VASP 6.6.1, with no zero-point terms. A learned potential proposed the structures, r²SCAN+rVV10 converged them, and any other method is a single point on those. This sort of step missed our check against measurements. Against 4 measured apparent activation energies, of silanes with silica's OH and of water with Al–CH₃, with zero-point terms added, r²SCAN+rVV10 was off by 0.27 eV on average (31% of their mean size), and too low in 2. On the same structures the error was 0.26 eV (30%) in HSE06-D3(BJ), 0.28 eV (33%) in rev-vdW-DF2, 0.48 eV (56%) in RPBE. Of 5 differences over 0.3 eV between those cases, r²SCAN+rVV10 had the right sign in 3, and was off by 0.45 eV (55%) on average. One reference was measured in supercritical CO₂, and one is our slope through two measured rates. No barrier of a metal precursor, or on a nitride, was checked. As a rough test of energies, one molecule's ligand exchanges in r²SCAN+rVV10 released this share of a whole cycle's measured heat, which includes the film's condensation: 72% for Al₂O₃. These checks, and any counts of repeated searches, are from calculations in our DFT code, another code. On our DFT code's structures for 81 cases, VASP's barriers and energies differed from that code's by a mean 0.016 eV in r²SCAN+rVV10 (1.4% of their mean size), by 0.009 eV or less in HSE06-D3(BJ) and RPBE (under 1%), and by 0.031 eV in rev-vdW-DF2 (3%). In the 38 quickest of 64 cases that were repeated whole, r²SCAN+rVV10's values differed by a median 0.013 eV (1%). But three of those searches ended with another path or site, and had values up to fourfold, or 1.5 eV, apart. RPBE has no dispersion term, so can put a state that dispersion binds, as it does a large adsorbed molecule, far too high. The methods' agreement is therefore also counted without it. A value “on a cluster” is a hybrid's on the slab, corrected to the named method on a cluster that is cut from it, and so isn't independent of that hybrid's."}, {"for": ["hydroxylated monoclinic HfO₂(-111), with 2.3 terminal OH and 2.3 bridging OH per nm²", "hydroxylated α-Al₂O₃(0001), with 15.3 bridging OH per nm²"], "about": "Plane-wave PAW DFT on slabs in VASP 6.6.1, with no zero-point terms. A learned potential proposed the structures, r²SCAN+rVV10 converged them, and any other method is a single point on those. This sort of step missed our check against measurements. Against 4 measured apparent activation energies, of silanes with silica's OH and of water with Al–CH₃, with zero-point terms added, r²SCAN+rVV10 was off by 0.27 eV on average (31% of their mean size), and too low in 2. On the same structures the error was 0.26 eV (30%) in HSE06-D3(BJ), 0.28 eV (33%) in rev-vdW-DF2, 0.48 eV (56%) in RPBE. Of 5 differences over 0.3 eV between those cases, r²SCAN+rVV10 had the right sign in 3, and was off by 0.45 eV (55%) on average. One reference was measured in supercritical CO₂, and one is our slope through two measured rates. No barrier of a metal precursor, or on a nitride, was checked. As a rough test of energies, one molecule's ligand exchanges in r²SCAN+rVV10 released this share of a whole cycle's measured heat, which includes the film's condensation: 72% for Al₂O₃. These checks, and any counts of repeated searches, are from calculations in our DFT code, another code. On our DFT code's structures for 81 cases, VASP's barriers and energies differed from that code's by a mean 0.016 eV in r²SCAN+rVV10 (1.4% of their mean size), by 0.009 eV or less in HSE06-D3(BJ) and RPBE (under 1%), and by 0.031 eV in rev-vdW-DF2 (3%). In the 38 quickest of 64 cases that were repeated whole, r²SCAN+rVV10's values differed by a median 0.013 eV (1%). But three of those searches ended with another path or site, and had values up to fourfold, or 1.5 eV, apart. RPBE has no dispersion term, so can put a state that dispersion binds, as it does a large adsorbed molecule, far too high. The methods' agreement is therefore also counted without it."}], "members": [{"member": "Si(100)-(2×1), with one H on each dimer atom", "r²SCAN+rVV10": 1.94, "CCSD(T) on a cluster": 2.21, "HSE06-D3(BJ)": 1.91, "rev-vdW-DF2": 1.74, "RPBE": 2.68, "ωB97M-V on a cluster": 2.17}, {"member": "amorphous SiO₂ with 4.1 OH per nm²", "note": "It lies at whichever site of one amorphous patch its own search chose, so a difference from another member can be that of their sites.", "r²SCAN+rVV10": 1.17, "CCSD(T) on a cluster": 1.38, "HSE06-D3(BJ)": 1.35, "rev-vdW-DF2": 1.19, "RPBE": 1.41, "ωB97M-V on a cluster": 1.32}, {"member": "hydroxylated monoclinic HfO₂(-111), with 2.3 terminal OH and 2.3 bridging OH per nm²", "note": "Its value was withheld."}, {"member": "hydroxylated α-Al₂O₃(0001), with 15.3 bridging OH per nm²", "r²SCAN+rVV10": 1.05, "HSE06-D3(BJ)": 1.0, "rev-vdW-DF2": 1.0, "RPBE": 1.67}, {"member": "α-cristobalite SiO₂(101) with 4.9 single silanols per nm²", "r²SCAN+rVV10": 0.83, "CCSD(T) on a cluster": 0.93, "HSE06-D3(BJ)": 0.87, "rev-vdW-DF2": 0.81, "RPBE": 1.31, "ωB97M-V on a cluster": 0.84}, {"member": "β-Si₃N₄(0001) with 6.0 NH₂ and 6.0 NH per nm²", "note": "Its own record lists a doubt.", "r²SCAN+rVV10": 0.42, "HSE06-D3(BJ)": 0.42, "rev-vdW-DF2": 0.43, "RPBE": 1.25, "ωB97M-V on a cluster": 0.42}], "agreement": {"margin": 0.03, "all methods but CCSD(T) on a cluster and RPBE and ωB97M-V on a cluster": {"on_each_member's_sign": {"agree": 5, "disagree": 0}, "on_each_pair's_order": {"agree": 10, "disagree": 0}}, "all methods": {"on_each_member's_sign": {"agree": 5, "disagree": 0}, "on_each_pair's_order": {"agree": 9, "disagree": 1}}, "HSE06-D3(BJ) against r²SCAN+rVV10": {"on_each_member's_sign": {"agree": 5, "disagree": 0}, "on_each_pair's_order": {"agree": 10, "disagree": 0}, "mean_difference": 0.028, "mean_absolute_difference_as_percent_of_the_mean_size": 5.5, "mean_absolute_difference_in_changes_between_members_as_percent_of_their_mean_size": 15.7}, "rev-vdW-DF2 against r²SCAN+rVV10": {"on_each_member's_sign": {"agree": 5, "disagree": 0}, "on_each_pair's_order": {"agree": 10, "disagree": 0}, "mean_difference": -0.048, "mean_absolute_difference_as_percent_of_the_mean_size": 5.5, "mean_absolute_difference_in_changes_between_members_as_percent_of_their_mean_size": 14.8}, "RPBE against r²SCAN+rVV10": {"on_each_member's_sign": {"agree": 5, "disagree": 0}, "on_each_pair's_order": {"agree": 9, "disagree": 1}, "mean_difference": 0.582, "mean_absolute_difference_as_percent_of_the_mean_size": 53.8, "mean_absolute_difference_in_changes_between_members_as_percent_of_their_mean_size": 42.6}, "ωB97M-V on a cluster against r²SCAN+rVV10": {"on_each_member's_sign": {"agree": 4, "disagree": 0}, "on_each_pair's_order": {"agree": 6, "disagree": 0}, "mean_difference": 0.0975, "mean_absolute_difference_as_percent_of_the_mean_size": 8.9, "mean_absolute_difference_in_changes_between_members_as_percent_of_their_mean_size": 16.9}, "CCSD(T) on a cluster against r²SCAN+rVV10": {"on_each_member's_sign": {"agree": 3, "disagree": 0}, "on_each_pair's_order": {"agree": 3, "disagree": 0}, "mean_difference": 0.193, "mean_absolute_difference_as_percent_of_the_mean_size": 14.7, "mean_absolute_difference_in_changes_between_members_as_percent_of_their_mean_size": 15.3}}}, {"quantity": "the saddle's energy from the gas, in eV", "methods_and_checks": [{"for": ["Si(100)-(2×1), with one H on each dimer atom"], "about": "Plane-wave PAW DFT on slabs in VASP 6.6.1, with no zero-point terms. A learned potential proposed the structures, r²SCAN+rVV10 converged them, and any other method is a single point on those. This sort of step hasn't been checked against measurements. Where 17 of our saddles' energies from the gas were set against experiments, mostly for small molecules on silicon and metals, r²SCAN+rVV10 was off by 0.38 eV on average (70% of their mean size), and too low in 16. On the same structures the error was 0.30 eV (55%) in rev-vdW-DF2, 0.28 eV (51%) in RPBE. These checks, and any counts of repeated searches, are from calculations in our DFT code, another code. On our DFT code's structures for 81 cases, VASP's barriers and energies differed from that code's by a mean 0.016 eV in r²SCAN+rVV10 (1.4% of their mean size), by 0.009 eV or less in HSE06-D3(BJ) and RPBE (under 1%), and by 0.031 eV in rev-vdW-DF2 (3%). In the 38 quickest of 64 cases that were repeated whole, r²SCAN+rVV10's values differed by a median 0.013 eV (1%). But three of those searches ended with another path or site, and had values up to fourfold, or 1.5 eV, apart. RPBE has no dispersion term, so can put a state that dispersion binds, as it does a large adsorbed molecule, far too high. The methods' agreement is therefore also counted without it. A value “on a cluster” is a hybrid's on the slab, corrected to the named method on a cluster that is cut from it, and so isn't independent of that hybrid's."}, {"for": ["amorphous SiO₂ with 4.1 OH per nm²", "α-cristobalite SiO₂(101) with 4.9 single silanols per nm²", "β-Si₃N₄(0001) with 6.0 NH₂ and 6.0 NH per nm²"], "about": "Plane-wave PAW DFT on slabs in VASP 6.6.1, with no zero-point terms. A learned potential proposed the structures, r²SCAN+rVV10 converged them, and any other method is a single point on those. This sort of step missed our check against measurements. Against 4 measured apparent activation energies, of silanes with silica's OH and of water with Al–CH₃, with zero-point terms added, r²SCAN+rVV10 was off by 0.27 eV on average (31% of their mean size), and too low in 2. On the same structures the error was 0.26 eV (30%) in HSE06-D3(BJ), 0.28 eV (33%) in rev-vdW-DF2, 0.48 eV (56%) in RPBE. Of 5 differences over 0.3 eV between those cases, r²SCAN+rVV10 had the right sign in 3, and was off by 0.45 eV (55%) on average. One reference was measured in supercritical CO₂, and one is our slope through two measured rates. No barrier of a metal precursor, or on a nitride, was checked. As a rough test of energies, one molecule's ligand exchanges in r²SCAN+rVV10 released this share of a whole cycle's measured heat, which includes the film's condensation: 72% for Al₂O₃. These checks, and any counts of repeated searches, are from calculations in our DFT code, another code. On our DFT code's structures for 81 cases, VASP's barriers and energies differed from that code's by a mean 0.016 eV in r²SCAN+rVV10 (1.4% of their mean size), by 0.009 eV or less in HSE06-D3(BJ) and RPBE (under 1%), and by 0.031 eV in rev-vdW-DF2 (3%). In the 38 quickest of 64 cases that were repeated whole, r²SCAN+rVV10's values differed by a median 0.013 eV (1%). But three of those searches ended with another path or site, and had values up to fourfold, or 1.5 eV, apart. RPBE has no dispersion term, so can put a state that dispersion binds, as it does a large adsorbed molecule, far too high. The methods' agreement is therefore also counted without it. A value “on a cluster” is a hybrid's on the slab, corrected to the named method on a cluster that is cut from it, and so isn't independent of that hybrid's."}, {"for": ["hydroxylated monoclinic HfO₂(-111), with 2.3 terminal OH and 2.3 bridging OH per nm²", "hydroxylated α-Al₂O₃(0001), with 15.3 bridging OH per nm²"], "about": "Plane-wave PAW DFT on slabs in VASP 6.6.1, with no zero-point terms. A learned potential proposed the structures, r²SCAN+rVV10 converged them, and any other method is a single point on those. This sort of step missed our check against measurements. Against 4 measured apparent activation energies, of silanes with silica's OH and of water with Al–CH₃, with zero-point terms added, r²SCAN+rVV10 was off by 0.27 eV on average (31% of their mean size), and too low in 2. On the same structures the error was 0.26 eV (30%) in HSE06-D3(BJ), 0.28 eV (33%) in rev-vdW-DF2, 0.48 eV (56%) in RPBE. Of 5 differences over 0.3 eV between those cases, r²SCAN+rVV10 had the right sign in 3, and was off by 0.45 eV (55%) on average. One reference was measured in supercritical CO₂, and one is our slope through two measured rates. No barrier of a metal precursor, or on a nitride, was checked. As a rough test of energies, one molecule's ligand exchanges in r²SCAN+rVV10 released this share of a whole cycle's measured heat, which includes the film's condensation: 72% for Al₂O₃. These checks, and any counts of repeated searches, are from calculations in our DFT code, another code. On our DFT code's structures for 81 cases, VASP's barriers and energies differed from that code's by a mean 0.016 eV in r²SCAN+rVV10 (1.4% of their mean size), by 0.009 eV or less in HSE06-D3(BJ) and RPBE (under 1%), and by 0.031 eV in rev-vdW-DF2 (3%). In the 38 quickest of 64 cases that were repeated whole, r²SCAN+rVV10's values differed by a median 0.013 eV (1%). But three of those searches ended with another path or site, and had values up to fourfold, or 1.5 eV, apart. RPBE has no dispersion term, so can put a state that dispersion binds, as it does a large adsorbed molecule, far too high. The methods' agreement is therefore also counted without it."}], "members": [{"member": "Si(100)-(2×1), with one H on each dimer atom", "r²SCAN+rVV10": 1.61, "CCSD(T) on a cluster": 1.79, "HSE06-D3(BJ)": 1.45, "rev-vdW-DF2": 1.39, "RPBE": 2.68, "ωB97M-V on a cluster": 1.73}, {"member": "amorphous SiO₂ with 4.1 OH per nm²", "note": "It lies at whichever site of one amorphous patch its own search chose, so a difference from another member can be that of their sites.", "r²SCAN+rVV10": 0.46, "CCSD(T) on a cluster": 0.56, "HSE06-D3(BJ)": 0.48, "rev-vdW-DF2": 0.49, "RPBE": 1.41, "ωB97M-V on a cluster": 0.48}, {"member": "hydroxylated monoclinic HfO₂(-111), with 2.3 terminal OH and 2.3 bridging OH per nm²", "note": "Its value was withheld."}, {"member": "hydroxylated α-Al₂O₃(0001), with 15.3 bridging OH per nm²", "r²SCAN+rVV10": 0.53, "HSE06-D3(BJ)": 0.37, "rev-vdW-DF2": 0.52, "RPBE": 1.67}, {"member": "α-cristobalite SiO₂(101) with 4.9 single silanols per nm²", "r²SCAN+rVV10": 0.33, "CCSD(T) on a cluster": 0.36, "HSE06-D3(BJ)": 0.28, "rev-vdW-DF2": 0.36, "RPBE": 1.31, "ωB97M-V on a cluster": 0.27}, {"member": "β-Si₃N₄(0001) with 6.0 NH₂ and 6.0 NH per nm²", "note": "Its own record lists a doubt.", "r²SCAN+rVV10": -0.03, "HSE06-D3(BJ)": -0.11, "rev-vdW-DF2": 0.01, "RPBE": 1.25, "ωB97M-V on a cluster": -0.08}], "agreement": {"margin": 0.03, "all methods but CCSD(T) on a cluster and RPBE and ωB97M-V on a cluster": {"on_each_member's_sign": {"agree": 4, "disagree": 0, "too_close_to_tell": 1}, "on_each_pair's_order": {"agree": 9, "disagree": 1}}, "all methods": {"on_each_member's_sign": {"agree": 4, "disagree": 1}, "on_each_pair's_order": {"agree": 9, "disagree": 1}}, "HSE06-D3(BJ) against r²SCAN+rVV10": {"on_each_member's_sign": {"agree": 4, "disagree": 0, "too_close_to_tell": 1}, "on_each_pair's_order": {"agree": 9, "disagree": 1}, "mean_difference": -0.086, "mean_absolute_difference_as_percent_of_the_mean_size": 15.9, "mean_absolute_difference_in_changes_between_members_as_percent_of_their_mean_size": 13.5}, "rev-vdW-DF2 against r²SCAN+rVV10": {"on_each_member's_sign": {"agree": 4, "disagree": 0, "too_close_to_tell": 1}, "on_each_pair's_order": {"agree": 9, "disagree": 0, "too_close_to_tell": 1}, "mean_difference": -0.026, "mean_absolute_difference_as_percent_of_the_mean_size": 11.1, "mean_absolute_difference_in_changes_between_members_as_percent_of_their_mean_size": 16.1}, "RPBE against r²SCAN+rVV10": {"on_each_member's_sign": {"agree": 4, "disagree": 0, "too_close_to_tell": 1}, "on_each_pair's_order": {"agree": 10, "disagree": 0}, "mean_difference": 1.08, "mean_absolute_difference_as_percent_of_the_mean_size": 183.1, "mean_absolute_difference_in_changes_between_members_as_percent_of_their_mean_size": 23.6}, "ωB97M-V on a cluster against r²SCAN+rVV10": {"on_each_member's_sign": {"agree": 3, "disagree": 0, "too_close_to_tell": 1}, "on_each_pair's_order": {"agree": 6, "disagree": 0}, "mean_difference": 0.0075, "mean_absolute_difference_as_percent_of_the_mean_size": 10.3, "mean_absolute_difference_in_changes_between_members_as_percent_of_their_mean_size": 12.1}, "CCSD(T) on a cluster against r²SCAN+rVV10": {"on_each_member's_sign": {"agree": 3, "disagree": 0}, "on_each_pair's_order": {"agree": 3, "disagree": 0}, "mean_difference": 0.103, "mean_absolute_difference_as_percent_of_the_mean_size": 12.9, "mean_absolute_difference_in_changes_between_members_as_percent_of_their_mean_size": 11.7}}}, {"quantity": "the adsorption energy, in eV", "methods_and_checks": [{"for": ["Si(100)-(2×1), with one H on each dimer atom"], "about": "Plane-wave PAW DFT on slabs in VASP 6.6.1, with no zero-point terms. A learned potential proposed the structures, r²SCAN+rVV10 converged them, and any other method is a single point on those. This sort of step hasn't been checked against measurements. Where 17 of our saddles' energies from the gas were set against experiments, mostly for small molecules on silicon and metals, r²SCAN+rVV10 was off by 0.38 eV on average (70% of their mean size), and too low in 16. On the same structures the error was 0.30 eV (55%) in rev-vdW-DF2, 0.28 eV (51%) in RPBE. These checks, and any counts of repeated searches, are from calculations in our DFT code, another code. On our DFT code's structures for 81 cases, VASP's barriers and energies differed from that code's by a mean 0.016 eV in r²SCAN+rVV10 (1.4% of their mean size), by 0.009 eV or less in HSE06-D3(BJ) and RPBE (under 1%), and by 0.031 eV in rev-vdW-DF2 (3%). In the 38 quickest of 64 cases that were repeated whole, r²SCAN+rVV10's values differed by a median 0.013 eV (1%). But three of those searches ended with another path or site, and had values up to fourfold, or 1.5 eV, apart. RPBE has no dispersion term, so can put a state that dispersion binds, as it does a large adsorbed molecule, far too high. The methods' agreement is therefore also counted without it. A value “on a cluster” is a hybrid's on the slab, corrected to the named method on a cluster that is cut from it, and so isn't independent of that hybrid's."}, {"for": ["amorphous SiO₂ with 4.1 OH per nm²", "α-cristobalite SiO₂(101) with 4.9 single silanols per nm²", "β-Si₃N₄(0001) with 6.0 NH₂ and 6.0 NH per nm²"], "about": "Plane-wave PAW DFT on slabs in VASP 6.6.1, with no zero-point terms. A learned potential proposed the structures, r²SCAN+rVV10 converged them, and any other method is a single point on those. This sort of step missed our check against measurements. Against 4 measured apparent activation energies, of silanes with silica's OH and of water with Al–CH₃, with zero-point terms added, r²SCAN+rVV10 was off by 0.27 eV on average (31% of their mean size), and too low in 2. On the same structures the error was 0.26 eV (30%) in HSE06-D3(BJ), 0.28 eV (33%) in rev-vdW-DF2, 0.48 eV (56%) in RPBE. Of 5 differences over 0.3 eV between those cases, r²SCAN+rVV10 had the right sign in 3, and was off by 0.45 eV (55%) on average. One reference was measured in supercritical CO₂, and one is our slope through two measured rates. No barrier of a metal precursor, or on a nitride, was checked. As a rough test of energies, one molecule's ligand exchanges in r²SCAN+rVV10 released this share of a whole cycle's measured heat, which includes the film's condensation: 72% for Al₂O₃. These checks, and any counts of repeated searches, are from calculations in our DFT code, another code. On our DFT code's structures for 81 cases, VASP's barriers and energies differed from that code's by a mean 0.016 eV in r²SCAN+rVV10 (1.4% of their mean size), by 0.009 eV or less in HSE06-D3(BJ) and RPBE (under 1%), and by 0.031 eV in rev-vdW-DF2 (3%). In the 38 quickest of 64 cases that were repeated whole, r²SCAN+rVV10's values differed by a median 0.013 eV (1%). But three of those searches ended with another path or site, and had values up to fourfold, or 1.5 eV, apart. RPBE has no dispersion term, so can put a state that dispersion binds, as it does a large adsorbed molecule, far too high. The methods' agreement is therefore also counted without it. A value “on a cluster” is a hybrid's on the slab, corrected to the named method on a cluster that is cut from it, and so isn't independent of that hybrid's."}, {"for": ["hydroxylated monoclinic HfO₂(-111), with 2.3 terminal OH and 2.3 bridging OH per nm²", "hydroxylated α-Al₂O₃(0001), with 15.3 bridging OH per nm²"], "about": "Plane-wave PAW DFT on slabs in VASP 6.6.1, with no zero-point terms. A learned potential proposed the structures, r²SCAN+rVV10 converged them, and any other method is a single point on those. This sort of step missed our check against measurements. Against 4 measured apparent activation energies, of silanes with silica's OH and of water with Al–CH₃, with zero-point terms added, r²SCAN+rVV10 was off by 0.27 eV on average (31% of their mean size), and too low in 2. On the same structures the error was 0.26 eV (30%) in HSE06-D3(BJ), 0.28 eV (33%) in rev-vdW-DF2, 0.48 eV (56%) in RPBE. Of 5 differences over 0.3 eV between those cases, r²SCAN+rVV10 had the right sign in 3, and was off by 0.45 eV (55%) on average. One reference was measured in supercritical CO₂, and one is our slope through two measured rates. No barrier of a metal precursor, or on a nitride, was checked. As a rough test of energies, one molecule's ligand exchanges in r²SCAN+rVV10 released this share of a whole cycle's measured heat, which includes the film's condensation: 72% for Al₂O₃. These checks, and any counts of repeated searches, are from calculations in our DFT code, another code. On our DFT code's structures for 81 cases, VASP's barriers and energies differed from that code's by a mean 0.016 eV in r²SCAN+rVV10 (1.4% of their mean size), by 0.009 eV or less in HSE06-D3(BJ) and RPBE (under 1%), and by 0.031 eV in rev-vdW-DF2 (3%). In the 38 quickest of 64 cases that were repeated whole, r²SCAN+rVV10's values differed by a median 0.013 eV (1%). But three of those searches ended with another path or site, and had values up to fourfold, or 1.5 eV, apart. RPBE has no dispersion term, so can put a state that dispersion binds, as it does a large adsorbed molecule, far too high. The methods' agreement is therefore also counted without it."}], "members": [{"member": "Si(100)-(2×1), with one H on each dimer atom", "r²SCAN+rVV10": -0.32, "CCSD(T) on a cluster": -0.42, "HSE06-D3(BJ)": -0.46, "rev-vdW-DF2": -0.35, "RPBE": 0.34, "ωB97M-V on a cluster": -0.44}, {"member": "amorphous SiO₂ with 4.1 OH per nm²", "note": "It lies at whichever site of one amorphous patch its own search chose, so a difference from another member can be that of their sites.", "r²SCAN+rVV10": -0.71, "CCSD(T) on a cluster": -0.82, "HSE06-D3(BJ)": -0.87, "rev-vdW-DF2": -0.7, "RPBE": 0.21, "ωB97M-V on a cluster": -0.84}, {"member": "hydroxylated monoclinic HfO₂(-111), with 2.3 terminal OH and 2.3 bridging OH per nm²", "note": "Its own record lists a doubt. Its adsorbed state lies past the path's highest saddle, and isn't the one in which the gas first binds.", "r²SCAN+rVV10": -1.34, "HSE06-D3(BJ)": -1.48, "rev-vdW-DF2": -1.12, "RPBE": 0.26}, {"member": "hydroxylated α-Al₂O₃(0001), with 15.3 bridging OH per nm²", "r²SCAN+rVV10": -0.52, "HSE06-D3(BJ)": -0.63, "rev-vdW-DF2": -0.48, "RPBE": 0.18}, {"member": "α-cristobalite SiO₂(101) with 4.9 single silanols per nm²", "r²SCAN+rVV10": -0.5, "CCSD(T) on a cluster": -0.57, "HSE06-D3(BJ)": -0.59, "rev-vdW-DF2": -0.45, "RPBE": 0.15, "ωB97M-V on a cluster": -0.58}, {"member": "β-Si₃N₄(0001) with 6.0 NH₂ and 6.0 NH per nm²", "note": "Its own record lists a doubt.", "r²SCAN+rVV10": -0.45, "HSE06-D3(BJ)": -0.53, "rev-vdW-DF2": -0.42, "RPBE": 0.14, "ωB97M-V on a cluster": -0.5}], "agreement": {"margin": 0.03, "all methods but CCSD(T) on a cluster and RPBE and ωB97M-V on a cluster": {"on_each_member's_sign": {"agree": 6, "disagree": 0}, "on_each_pair's_order": {"agree": 13, "disagree": 0, "too_close_to_tell": 2}}, "all methods": {"on_each_member's_sign": {"agree": 0, "disagree": 6}, "on_each_pair's_order": {"agree": 5, "disagree": 7, "too_close_to_tell": 3}}, "HSE06-D3(BJ) against r²SCAN+rVV10": {"on_each_member's_sign": {"agree": 6, "disagree": 0}, "on_each_pair's_order": {"agree": 14, "disagree": 0, "too_close_to_tell": 1}, "mean_difference": -0.12, "mean_absolute_difference_as_percent_of_the_mean_size": 18.8, "mean_absolute_difference_in_changes_between_members_as_percent_of_their_mean_size": 9.8}, "rev-vdW-DF2 against r²SCAN+rVV10": {"on_each_member's_sign": {"agree": 6, "disagree": 0}, "on_each_pair's_order": {"agree": 13, "disagree": 0, "too_close_to_tell": 2}, "mean_difference": 0.0533, "mean_absolute_difference_as_percent_of_the_mean_size": 9.9, "mean_absolute_difference_in_changes_between_members_as_percent_of_their_mean_size": 23.4}, "RPBE against r²SCAN+rVV10": {"on_each_member's_sign": {"agree": 0, "disagree": 6}, "on_each_pair's_order": {"agree": 5, "disagree": 7, "too_close_to_tell": 3}, "mean_difference": 0.853, "mean_absolute_difference_as_percent_of_the_mean_size": 133.3, "mean_absolute_difference_in_changes_between_members_as_percent_of_their_mean_size": 100.0}, "ωB97M-V on a cluster against r²SCAN+rVV10": {"on_each_member's_sign": {"agree": 4, "disagree": 0}, "on_each_pair's_order": {"agree": 6, "disagree": 0}, "mean_difference": -0.095, "mean_absolute_difference_as_percent_of_the_mean_size": 19.2, "mean_absolute_difference_in_changes_between_members_as_percent_of_their_mean_size": 23.0}, "CCSD(T) on a cluster against r²SCAN+rVV10": {"on_each_member's_sign": {"agree": 3, "disagree": 0}, "on_each_pair's_order": {"agree": 3, "disagree": 0}, "mean_difference": -0.0933, "mean_absolute_difference_as_percent_of_the_mean_size": 18.3, "mean_absolute_difference_in_changes_between_members_as_percent_of_their_mean_size": 10.3}}}, {"quantity": "the reaction energy, in eV", "methods_and_checks": [{"for": ["Si(100)-(2×1), with one H on each dimer atom"], "about": "Plane-wave PAW DFT on slabs in VASP 6.6.1, with no zero-point terms. A learned potential proposed the structures, r²SCAN+rVV10 converged them, and any other method is a single point on those. This sort of step hasn't been checked against measurements. Where 17 of our saddles' energies from the gas were set against experiments, mostly for small molecules on silicon and metals, r²SCAN+rVV10 was off by 0.38 eV on average (70% of their mean size), and too low in 16. On the same structures the error was 0.30 eV (55%) in rev-vdW-DF2, 0.28 eV (51%) in RPBE. These checks, and any counts of repeated searches, are from calculations in our DFT code, another code. On our DFT code's structures for 81 cases, VASP's barriers and energies differed from that code's by a mean 0.016 eV in r²SCAN+rVV10 (1.4% of their mean size), by 0.009 eV or less in HSE06-D3(BJ) and RPBE (under 1%), and by 0.031 eV in rev-vdW-DF2 (3%). In the 38 quickest of 64 cases that were repeated whole, r²SCAN+rVV10's values differed by a median 0.013 eV (1%). But three of those searches ended with another path or site, and had values up to fourfold, or 1.5 eV, apart. RPBE has no dispersion term, so can put a state that dispersion binds, as it does a large adsorbed molecule, far too high. The methods' agreement is therefore also counted without it. A value “on a cluster” is a hybrid's on the slab, corrected to the named method on a cluster that is cut from it, and so isn't independent of that hybrid's."}, {"for": ["amorphous SiO₂ with 4.1 OH per nm²", "α-cristobalite SiO₂(101) with 4.9 single silanols per nm²", "β-Si₃N₄(0001) with 6.0 NH₂ and 6.0 NH per nm²"], "about": "Plane-wave PAW DFT on slabs in VASP 6.6.1, with no zero-point terms. A learned potential proposed the structures, r²SCAN+rVV10 converged them, and any other method is a single point on those. This sort of step missed our check against measurements. Against 4 measured apparent activation energies, of silanes with silica's OH and of water with Al–CH₃, with zero-point terms added, r²SCAN+rVV10 was off by 0.27 eV on average (31% of their mean size), and too low in 2. On the same structures the error was 0.26 eV (30%) in HSE06-D3(BJ), 0.28 eV (33%) in rev-vdW-DF2, 0.48 eV (56%) in RPBE. Of 5 differences over 0.3 eV between those cases, r²SCAN+rVV10 had the right sign in 3, and was off by 0.45 eV (55%) on average. One reference was measured in supercritical CO₂, and one is our slope through two measured rates. No barrier of a metal precursor, or on a nitride, was checked. As a rough test of energies, one molecule's ligand exchanges in r²SCAN+rVV10 released this share of a whole cycle's measured heat, which includes the film's condensation: 72% for Al₂O₃. These checks, and any counts of repeated searches, are from calculations in our DFT code, another code. On our DFT code's structures for 81 cases, VASP's barriers and energies differed from that code's by a mean 0.016 eV in r²SCAN+rVV10 (1.4% of their mean size), by 0.009 eV or less in HSE06-D3(BJ) and RPBE (under 1%), and by 0.031 eV in rev-vdW-DF2 (3%). In the 38 quickest of 64 cases that were repeated whole, r²SCAN+rVV10's values differed by a median 0.013 eV (1%). But three of those searches ended with another path or site, and had values up to fourfold, or 1.5 eV, apart. RPBE has no dispersion term, so can put a state that dispersion binds, as it does a large adsorbed molecule, far too high. The methods' agreement is therefore also counted without it. A value “on a cluster” is a hybrid's on the slab, corrected to the named method on a cluster that is cut from it, and so isn't independent of that hybrid's."}, {"for": ["hydroxylated monoclinic HfO₂(-111), with 2.3 terminal OH and 2.3 bridging OH per nm²", "hydroxylated α-Al₂O₃(0001), with 15.3 bridging OH per nm²"], "about": "Plane-wave PAW DFT on slabs in VASP 6.6.1, with no zero-point terms. A learned potential proposed the structures, r²SCAN+rVV10 converged them, and any other method is a single point on those. This sort of step missed our check against measurements. Against 4 measured apparent activation energies, of silanes with silica's OH and of water with Al–CH₃, with zero-point terms added, r²SCAN+rVV10 was off by 0.27 eV on average (31% of their mean size), and too low in 2. On the same structures the error was 0.26 eV (30%) in HSE06-D3(BJ), 0.28 eV (33%) in rev-vdW-DF2, 0.48 eV (56%) in RPBE. Of 5 differences over 0.3 eV between those cases, r²SCAN+rVV10 had the right sign in 3, and was off by 0.45 eV (55%) on average. One reference was measured in supercritical CO₂, and one is our slope through two measured rates. No barrier of a metal precursor, or on a nitride, was checked. As a rough test of energies, one molecule's ligand exchanges in r²SCAN+rVV10 released this share of a whole cycle's measured heat, which includes the film's condensation: 72% for Al₂O₃. These checks, and any counts of repeated searches, are from calculations in our DFT code, another code. On our DFT code's structures for 81 cases, VASP's barriers and energies differed from that code's by a mean 0.016 eV in r²SCAN+rVV10 (1.4% of their mean size), by 0.009 eV or less in HSE06-D3(BJ) and RPBE (under 1%), and by 0.031 eV in rev-vdW-DF2 (3%). In the 38 quickest of 64 cases that were repeated whole, r²SCAN+rVV10's values differed by a median 0.013 eV (1%). But three of those searches ended with another path or site, and had values up to fourfold, or 1.5 eV, apart. RPBE has no dispersion term, so can put a state that dispersion binds, as it does a large adsorbed molecule, far too high. The methods' agreement is therefore also counted without it."}], "members": [{"member": "Si(100)-(2×1), with one H on each dimer atom", "r²SCAN+rVV10": 0.57, "CCSD(T) on a cluster": 0.43, "HSE06-D3(BJ)": 0.29, "rev-vdW-DF2": 0.43, "RPBE": 0.99, "ωB97M-V on a cluster": 0.48}, {"member": "amorphous SiO₂ with 4.1 OH per nm²", "note": "It lies at whichever site of one amorphous patch its own search chose, so a difference from another member can be that of their sites.", "r²SCAN+rVV10": -0.64, "HSE06-D3(BJ)": -0.71, "rev-vdW-DF2": -0.59, "RPBE": -0.08}, {"member": "hydroxylated monoclinic HfO₂(-111), with 2.3 terminal OH and 2.3 bridging OH per nm²", "note": "Its own record lists a doubt. In RPBE another of its products lies lower.", "r²SCAN+rVV10": -1.11, "HSE06-D3(BJ)": -1.22, "rev-vdW-DF2": -0.94, "RPBE": -0.05}, {"member": "hydroxylated α-Al₂O₃(0001), with 15.3 bridging OH per nm²", "r²SCAN+rVV10": -0.41, "HSE06-D3(BJ)": -0.55, "rev-vdW-DF2": -0.37, "RPBE": 0.56}, {"member": "α-cristobalite SiO₂(101) with 4.9 single silanols per nm²", "r²SCAN+rVV10": -0.53, "HSE06-D3(BJ)": -0.64, "rev-vdW-DF2": -0.47, "RPBE": -0.07}, {"member": "β-Si₃N₄(0001) with 6.0 NH₂ and 6.0 NH per nm²", "note": "Its own record lists a doubt.", "r²SCAN+rVV10": -0.18, "HSE06-D3(BJ)": -0.35, "rev-vdW-DF2": -0.17, "RPBE": 0.47}], "agreement": {"margin": 0.03, "all methods but CCSD(T) on a cluster and RPBE and ωB97M-V on a cluster": {"on_each_member's_sign": {"agree": 6, "disagree": 0}, "on_each_pair's_order": {"agree": 15, "disagree": 0}}, "all methods": {"on_each_member's_sign": {"agree": 4, "disagree": 2}, "on_each_pair's_order": {"agree": 11, "disagree": 1, "too_close_to_tell": 3}}, "HSE06-D3(BJ) against r²SCAN+rVV10": {"on_each_member's_sign": {"agree": 6, "disagree": 0}, "on_each_pair's_order": {"agree": 15, "disagree": 0}, "mean_difference": -0.147, "mean_absolute_difference_as_percent_of_the_mean_size": 25.6, "mean_absolute_difference_in_changes_between_members_as_percent_of_their_mean_size": 12.7}, "rev-vdW-DF2 against r²SCAN+rVV10": {"on_each_member's_sign": {"agree": 6, "disagree": 0}, "on_each_pair's_order": {"agree": 15, "disagree": 0}, "mean_difference": 0.0317, "mean_absolute_difference_as_percent_of_the_mean_size": 13.7, "mean_absolute_difference_in_changes_between_members_as_percent_of_their_mean_size": 17.3}, "RPBE against r²SCAN+rVV10": {"on_each_member's_sign": {"agree": 4, "disagree": 2}, "on_each_pair's_order": {"agree": 11, "disagree": 1, "too_close_to_tell": 3}, "mean_difference": 0.687, "mean_absolute_difference_as_percent_of_the_mean_size": 119.8, "mean_absolute_difference_in_changes_between_members_as_percent_of_their_mean_size": 48.7}}}]}